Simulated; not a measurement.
{"compound": "Zr(C5H5)2(Me)Cl", "formula": "C11H13ClZr", "g_per_mol": 271.9, "ligands_with_charges_guessed_from_their_bond_lengths": {"C5H5": "c1cc[cH-]c1, bound by 5 C", "Me": "[CH3-], bound by 1 C", "Cl": "[Cl-], bound by 1 Cl"}, "crystal": "The start is a measured structure (at 173 K, Aaron J. Rossini et al., 2010, doi:10.1021/ja107749b; COD 4103713). Some of its sites were disordered, and only one of each was kept. As it's used here, it's in P2_1/c and is made of molecules, with 4 C11H13ClZr in a primitive cell.", "method": "Plane-wave PAW DFT in VASP 6.6.1, at 520 eV, without spin–orbit coupling. rev-vdW-DF2 relaxed the crystal, with its cell and in its starting symmetry unless a mode at Γ proved clearly unstable, and the free molecule. r²SCAN-D4, r²SCAN+rVV10 and, in all but the dearest crystals, PBE0-D4 are single points on those structures. The compound is taken to stay this crystal and to evaporate whole: melting, other crystal forms, the loss of a ligand and decomposition weren't calculated, so a value doesn't show that it can be sublimed. Each molecule is in a cube that keeps it over 9 Å from its images, with a dipole correction. The crystal's k-mesh is 3×2×2 for its energies, in a primitive cell of 6.7×11.8×13.5 Å, and repeats over at least 10.5 Å for its relaxation. PBE0's exact exchange is cut off at 7 Å in both phases. No larger or smaller molecule was tried in the vapour. Its vibrations weren't calculated, so it has no vapour pressure, and the crystal's stability is untested.", "known_errors": ["In a check against measurements, rev-vdW-DF2 met our marks for enthalpies and temperatures, but missed our mark for changes between like compounds. They're mostly halides, carbonyls, cyclopentadienyls and β-diketonates, with no amide or alkoxide. Some vibrations, single points and gases' shapes were redone after its first scores.", "On 69 measured crystals the enthalpy's mean error was 13% in rev-vdW-DF2, 13% in r²SCAN-D4, 19% in r²SCAN+rVV10 and 11% in PBE0-D4, with biases of +8%, +3%, +17% and +3%. Part of that is the measurements', as two of one compound differ by 13% on average, in the 39 that have several. In rev-vdW-DF2 the change between 92 like pairs was off by 14 kJ/mol (81% of its mean size), with the right sign in 40 of the 53 changes of 10 kJ/mol or more.", "On 29, the kelvins at which a measured pressure is reached were off by 8%, 12%, 8% and 12%, in that order of methods, and the pressures by a mean 1.0, 1.6, 1.0 and 1.7 powers of ten. For the 16 metal-organics, hypothetical packings included, log10 of the calculated pressure over the measured one averaged +1.2, +1.9, +0.1 and +2.4, and 9 M(acac)3's entropies of sublimation were 12 to 20% too high, which r²SCAN+rVV10's high enthalpies offset.", "Hypothetical packings were off by 24% in 25 enthalpies and 15% in 6 temperatures, in rev-vdW-DF2. The worst temperature, ZrBr4's, was off by -44%.", "A second DFT program, our DFT code, repeated 44 early crystals' static energies on the same structures. It differed by a mean 1.5% in r²SCAN+rVV10, but was always lower in rev-vdW-DF2: by 4 to 7% for compounds with carbon, and by up to 18% for halides.", "In small crystals, 680 eV (six tested) or finer grids (five) moved the static energies by 0.6% at most. Another 3 Å on the least vacuum and the mesh's least repeat (eleven) moved them by up to 0.3%, or 2% in SbI3. A larger cell for the vibrations moved six crystals' entropies by up to 1.6%, and their lowest optical modes by up to 7%, but in 39 whose first cell had forces of over 0.04 eV/Å it moved the entropy by up to 6%, and in 17 of those a low mode by 10 to 58%. ", "For a random 30 early molecules of over 35 atoms, a longer search of the gas's shapes, from another seed, gained at most 0.6 kJ/mol (0.3% of the static energy). "], "spin": {"net_unpaired_electrons": "0", "about": "No other spin of the crystal's own molecule was calculated."}, "sublimation": [{"change": "Zr(C5H5)2(Me)Cl, crystal → Zr(C5H5)2(Me)Cl, gas", "static_energy_kJ_per_mol": {"rev-vdW-DF2": 104.4, "r²SCAN-D4": 90.2, "r²SCAN+rVV10": 107.5, "PBE0-D4": 89.0, "range": "18.5 kJ/mol, 19% of their mean size"}, "enthalpy_at_298_K_kJ_per_mol_guessed_as_2RT_less": {"rev-vdW-DF2": 99.5, "r²SCAN-D4": 85.3, "r²SCAN+rVV10": 102.5, "PBE0-D4": 84.1, "range": "18.4 kJ/mol, 20% of their mean size"}}], "parts_of_the_first_static_energy_kJ_per_mol": {"parting_the_rigid_molecules_in_rev-vdW-DF2": 109.8, "their_relaxing_in_the_gas_in_rev-vdW-DF2": -5.4, "the_D4_term_of_r²SCAN-D4": 50.3, "the_D4_term_of_PBE0-D4": 85.7}, "in_rev-vdW-DF2": {"mean_bonds_Å": {"measured": {"Zr–Cl": 2.506, "Zr–C": 2.484}, "relaxed_crystal": {"Zr–Cl": 2.459, "Zr–C": 2.504}, "gas": {"Zr–Cl": 2.423, "Zr–C": 2.51}}, "crystal": {"density_g_per_cm3": 1.705, "short_contacts_between_molecules_Å": {"C···H": 2.71, "H···H": 2.15, "Cl···H": 2.89}, "space_group": "P2_1/c", "hall_symbol": "-P 2ybc", "cell_Å_and_degrees": [6.699, 11.754, 14.846, 90.0, 115.049, 90.0], "fractional_sites": "Zr 0.1769 0.3022 0.1329; Cl 0.8220 0.4032 0.0646; C 0.0739 0.1659 0.2133; C 0.2965 0.4854 0.2311; C 0.4545 0.4571 0.1941; C 0.3071 0.4022 0.3020; C 0.5670 0.3571 0.2448; C 0.4741 0.3225 0.3105; C 0.0359 0.1543 0.9954; C 0.2511 0.1185 0.0620; C 0.0559 0.2580 0.9513; C 0.4034 0.2004 0.0586; C 0.2825 0.2880 0.9912; H 0.0192 0.2103 0.2644; H 0.2001 0.1035 0.2575; H 0.9343 0.1178 0.1578; H 0.1800 0.5556 0.2071; H 0.4848 0.5030 0.1374; H 0.2033 0.3986 0.3421; H 0.7017 0.3161 0.2347; H 0.5221 0.2487 0.3594; H 0.8820 0.1118 0.9829; H 0.2926 0.0429 0.1087; H 0.9201 0.3090 0.9000; H 0.5817 0.1969 0.0996; H 0.3513 0.3637 0.9729"}, "gas": {"Zr(C5H5)2(Me)Cl": {"search": "The learned potential OrbMol-v2 relaxed 16 shaken starts, with any groups turned, and no other isomer tried. DFT relaxed the shape that it has in the crystal's start, and the potential's lowest. They ended within 0.3 kJ/mol. One ring was then turned halfway to its next atom and it was relaxed again, which gained under 0.3 kJ/mol, if anything.", "ligand_atoms_at_bonding_distance": "Zr has 11 C and 1 Cl", "dipole_D": 3.34, "structure_Å": "Zr -0.061 -0.068 -0.132; Cl 1.899 -0.865 -1.312; C -1.641 -0.776 -1.617; C 0.280 2.069 -1.461; C 1.061 2.198 -0.282; C -1.087 2.056 -1.085; C 0.178 2.251 0.825; C -1.154 2.158 0.329; C -0.382 -2.371 0.918; C -1.540 -1.613 1.242; C 0.726 -1.786 1.575; C -1.142 -0.550 2.089; C 0.267 -0.647 2.285; H -1.395 -0.357 -2.608; H -2.683 -0.499 -1.385; H -1.594 -1.875 -1.689; H 0.668 1.961 -2.471; H 2.147 2.211 -0.238; H -1.936 1.971 -1.758; H 0.467 2.354 1.869; H -2.063 2.179 0.924; H -0.347 -3.231 0.252; H -2.550 -1.811 0.893; H 1.759 -2.117 1.498; H -1.796 0.203 2.523; H 0.878 0.011 2.900"}}}, "run_times": ["r²SCAN single point on a molecule, to choose its spin, in VASP (26 atoms): 51 s on 16 vCPUs (AMD EPYC).", "rev-vdW-DF2 relaxation of a crystal and its cell in VASP (104 atoms): 699 s on 16 vCPUs (AMD EPYC).", "single points on a crystal, up to r²SCAN+rVV10, in VASP (104 atoms): 616 s on 16 vCPUs (AMD EPYC).", "single points on a crystal, up to PBE0, in VASP (104 atoms): 6,690 s on 32 vCPUs (AMD EPYC).", "rev-vdW-DF2 single point on a molecule in its crystal's shape, in VASP (26 atoms): 55 s on 16 vCPUs (AMD EPYC).", "a search of a molecule's shapes, with the learned potential OrbMol-v2 (26 atoms): 90 s on 8 vCPUs (AMD EPYC).", "rev-vdW-DF2 relaxation of a molecule in VASP, 3 runs (26 atoms): 781 to 929 s each on 16 vCPUs (AMD EPYC).", "single points on a molecule, up to r²SCAN+rVV10, in VASP (26 atoms): 195 s on 16 vCPUs (AMD EPYC).", "single points on a molecule, up to PBE0, in VASP (26 atoms): 240 s on 16 vCPUs (Intel Xeon)."]}